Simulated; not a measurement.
{"formula": "Sb2Se3", "space_group": "Pnma", "property": "the optical frequencies, with the atoms that move in each", "method": {"name": "lattice dynamics at Γ, starting from the crystal as relaxed in PBE0", "program": "our DFT code", "run_in": "PBE0", "as_run": ["Our DFT code calculated the vibrations at Γ by perturbation theory in PBE0, for the relaxed crystal. The force constants come from a coarser k-mesh than usual, and are corrected by the change that r²SCAN shows between the two."], "in_general": "The harmonic frequencies at the zone centre of the primitive cell are calculated in the ground state's own method and magnetic order, for a metal or an insulator. They leave out the longitudinal shift, anharmonicity and the rest of the zone, so they can't show that a crystal is stable. Against 15 or more crystals' measurements, r²SCAN's and HSE06's highest frequency was typically 2 or 3% off, more if soft. Our DFT code gives the force constants, or VASP the forces on displaced atoms, from which our own scripts take them. The scripts impose the crystal's symmetry and the acoustic sum rule, and find the modes."}, "notes": ["Our DFT code calculated the vibrations at Γ by perturbation theory in PBE0, for the relaxed crystal. The force constants come from a coarser k-mesh than usual, and are corrected by the change that r²SCAN shows between the two."], "caution": "Some of these results are doubtful; see the notes after them.", "structure": {"cell": {"a": 12.574, "b": 3.971, "c": 11.827}, "sites": [["Sb", "4c", 0.0412, 0.25, 0.1717], ["Sb", "4c", 0.363, 0.25, 0.9643], ["Se", "4c", 0.0486, 0.25, 0.6252], ["Se", "4c", 0.2028, 0.25, 0.3121], ["Se", "4c", 0.371, 0.25, 0.5551]], "relaxed_in": "PBE0", "starting_structure": "a measured one from the Crystallography Open Database"}, "values": {"lowest_optical_vibration_at_Γ_in_cm⁻¹": 13, "highest_vibration_at_Γ_without_the_longitudinal_shift_in_cm⁻¹": 246}, "notes_on_the_results": {"notes": ["Optical vibrations at Γ in cm⁻¹, each with the element that has the largest share of its kinetic energy: 13 (61% Sb), 23 (55% Se), 26 (53% Sb), 34 (93% Sb), 34 (94% Sb), 34 (63% Sb), 37 (83% Sb), 39 (66% Sb), 41 (78% Sb), 42 (58% Se), 47 (50% Sb), 50 (68% Sb), 50 (69% Sb), 57 (61% Sb), 64 (56% Sb), 65 (60% Sb), 71 (55% Sb), 79 (66% Se), 79 (72% Se), 84 (60% Se), 85 (63% Se), 85 (70% Se), 86 (62% Se), 86 (76% Se), 90 (54% Sb), 97 (53% Sb), 99 (51% Se), 110 (99% Se), 112 (99% Se), 116 (95% Se), 117 (95% Se), 126 (99% Se), 126 (99% Se), 129 (91% Se), 130 (92% Se), 136 (92% Se), 137 (92% Se), 160 (68% Se), 160 (68% Se), 162 (71% Se), 162 (71% Se), 170 (69% Se), 171 (69% Se), 175 (68% Se), 176 (68% Se), 198 (54% Se), 199 (55% Se), 207 (67% Se), 211 (69% Se), 211 (65% Se), 218 (64% Se), 220 (58% Se), 223 (62% Se), 228 (60% Se), 228 (59% Se), 242 (57% Se), 246 (58% Se). In a polar crystal these are the transverse frequencies.", "The lowest frequency is too near zero to tell whether the crystal would distort, since for such a vibration a real one under 20 cm⁻¹ can't be told from an imaginary one.", "Each element's frequency in cm⁻¹, if one of its atoms moved in every primitive cell, all in step, with the other atoms held, as a root mean square over sites and directions: Sb 122 and Se 140. That leaves out the forces between an atom and its own copies, the nearest 4.0 Å away, so an atom that moved alone could be far faster. The root mean square of all the frequencies at Γ, with the three acoustic ones as zero, is 133 cm⁻¹."], "on_the_method": {"caveats": ["The lowest frequency is too near zero to tell whether the crystal would distort, since for such a vibration a real one under 20 cm⁻¹ can't be told from an imaginary one."]}}, "run_times": {"this_calculation": ["Our DFT code, PBE0 DFPT Γ-point phonons with their ground state (20 atoms, 6 k-points): 18 min on 32 vCPUs (AMD EPYC).", "Our DFT code, r²SCAN DFPT Γ-point phonons with their ground state, 2 runs (20 atoms): 2.7 min (6 k-points) and 30 min (40 k-points) on 16 vCPUs.", "Together these used 18 vCPU-hours."]}}